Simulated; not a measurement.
{"formula": "NaPdH3", "space_group": "Pm-3m", "property": "orbital make-up of the electronic states", "method": {"name": "r²SCAN, with Löwdin's projections of the states", "program": "our DFT code", "known_error": "In our tests on 61 crystals, our DFT code and VASP agreed within 0.05 eV on a centre and 1 point on a share nine times in ten, but another choice of orbitals often changes a share by 10 to 60% of itself, and typically moves a centre by 0.1 eV, or by 0.3 for an early metal's d and 0.7 for a metal's p."}, "notes": ["Our DFT code projects the states on free atoms' orbitals, made orthogonal by Löwdin's method, and our own script averages over energy, so counts and shares are approximate.", "A shell's centre is the mean energy of the middle 80% of its filled states, over all its element's atoms, and its marks are the means around their 10% and 90% points. Its count includes its share of the bonds, so a formally empty shell has one too.", "Energies are from the Fermi level, and states are counted down to −12 eV. A shell may have gaps between its marks, so its centre is a mean and needn't be a level. Weight in a distant band can pull a mark far out, and the centre too.", "Densities of states are of both spins, and are converged to about 5%, except beside narrow peaks and in dips. Those at the Fermi level are averaged over about 0.1 eV, so beside a steep edge they take in its tail.", "The rest of the states lies in shells that aren't named, such as most elements' outer s, or in no orbital, as between the atoms. Most metals' empty p shells aren't projected on, so their neighbours' counts and shares take in part of that weight."], "values": {"filled_shells": {"Pd 4d": {"electrons_per_atom": 9.2, "centre_eV": -3.89, "lower_mark_eV": -6.6, "upper_mark_eV": -2.4}, "H 1s": {"electrons_per_atom": 1.3, "centre_eV": -5.46, "lower_mark_eV": -7.7, "upper_mark_eV": -1.6}}, "states_at_the_fermi_level_per_eV_per_atom": 0.12, "mean_states_per_eV_per_atom_in_ranges_from_the_fermi_level": {"−1.5 to 0 eV": 0.12, "−0.3 to 0 eV": 0.12, "0 to 0.3 eV": 0.12, "0 to 1.5 eV": 0.11}, "shares_at_the_fermi_level_percent": {"H 1s": 45, "Pd 4d": 37, "the rest": 17}, "states_at_the_fermi_level_per_eV_per_atom_of_its_element": {"Pd 4d": 0.22, "H 1s": 0.087}}, "structure": {"cell": {"a": 3.578}, "sites": [["Na", "1a", 0, 0, 0], ["Pd", "1b", 0.5, 0.5, 0.5], ["H", "3c", 0, 0.5, 0.5]], "relaxed_in": "r²SCAN", "starting_structure": "a calculated one, made by putting other elements into a structure from the Materials Project or the Crystallography Open Database and relaxing it with the learned potential PET-OMat"}, "ground_state": {"method": "r²SCAN", "program": "our DFT code", "energy_above_hull_meV_per_atom": 0, "magnetic_order": "none"}, "notes_on_the_results": {"notes": ["Within 1.5 eV of the Fermi level the density of states, per eV and atom and averaged over about 0.1 eV, is highest (0.13) at −0.70 eV. Within 1.5 eV of the Fermi level it is lowest (0.095) at the upper end of that range."]}, "run_times": {"this_property": ["Our DFT code, r²SCAN single point with density of states (5 atoms, 10×10×10 k-mesh, 18×18×18 k-mesh for the density of states): 5 s on 4 vCPUs (Intel Xeon)."]}}